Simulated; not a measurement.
{"formula": "Sr2YZn6", "space_group": "P6/mmm", "property": "relaxed structure and formation energy", "method": {"name": "r²SCAN", "program": "dft", "known_error": "On alloys and other crystals with few anions or none in our tests, it missed measured formation enthalpies by 0.05 eV per atom and volumes by 1.5% on average. Its competing phases and elements may have used any of our builds. Put on one zero, their energies agreed within 0.13 meV per atom in nine of ten, but about one magnetic run in fifty ended in another state."}, "notes": ["A learned potential took the relaxation's first steps, and DFT finished it. No distortion of lower symmetry was looked for, except any that an order of spins or orbitals brings, so the crystal may be unstable against one.", "The hull is built from a list of measured and predicted phases of these elements, in the same method. Most of those were relaxed by a learned potential and then loosely by DFT, which in a few left the potential's cell as it was.", "In our tests the cohesive energies of 22 transition metals missed by 0.4 eV per atom on average, and a compound carries its elements' errors in proportion.", "The states at the Fermi level are averaged over about 0.1 eV.", "The formation energy is relative to fcc Sr (ferromagnetic in r²SCAN, unlike the real metal; the moments lower that metal by about 8 meV per Sr atom), hcp Y (ferromagnetic in r²SCAN, unlike the real metal; the moments lower that metal by about 40 meV per Y atom) and hcp Zn.", "Our list of phases has no other structure of this formula, so none was compared."], "structure": {"cell": {"a": 7.782, "c": 3.943}, "sites": [["Sr", "2c", "1/3", "2/3", 0], ["Y", "1a", 0, 0, 0], ["Zn", "6k", 0.3272, 0, 0.5]], "relaxed_in": "r²SCAN", "before_relaxation": {"source": "a guess, made by putting other elements into a known structure and scaling its cell", "space_group": "P6/mmm", "cell": {"a": 7.83, "c": 3.913}, "sites": [["Sr", "2c", "1/3", "2/3", 0], ["Y", "1a", 0, 0, 0], ["Zn", "6k", 0.3315, 0, 0.5]]}}, "values": {"formation_energy_eV_per_atom": -0.267, "energy_above_hull_meV_per_atom": 65, "cohesive_energy_eV_per_atom": 2.11, "band_gap_eV": 0.0, "states_at_fermi_level_per_eV_per_atom": 0.75, "unenhanced_sommerfeld_coefficient_mJ_per_K2_per_mol_of_atoms": 1.76, "density_g_per_cm3": 5.27, "volume_Å3_per_atom": 22.98, "magnetic_order": "none", "dimensions_of_bonding": 3, "is_polar": false, "nearest_neighbours_Å": {"Zn–Zn": 2.55, "Y–Zn": 3.22, "Sr–Zn": 3.28}, "neighbours": {"Sr": "12 Zn at 3.28 Å", "Y": "12 Zn at 3.22 Å", "Zn": "3 Zn (2 at 2.55 and 1 at 2.69 Å), 2 Y at 3.22 Å and 4 Sr at 3.28 Å"}, "shortest_distances_of_other_pairs_Å": {"Sr–Sr": 3.94, "Y–Y": 3.94}, "lowest_mixture_of_other_formulas": [{"formula": "SrYZn4", "space_group": "P6/mmm", "share_of_atoms": 0.667, "formation_energy_eV_per_atom": -0.375, "structure_is_by_analogy": true}, {"formula": "SrZn2", "space_group": "Imma", "share_of_atoms": 0.333, "formation_energy_eV_per_atom": -0.246, "structure_is_from": "the Materials Project"}], "energy_above_that_mixture_meV_per_atom": 65}, "notes_on_the_results": {"notes": ["No lower state came from starting with parallel spins."]}, "run_times": {"relaxation_and_ground_state": ["The learned potential PET-MAD, first guess at the structure, which DFT may not use (9 atoms): 14 s on 4 vCPUs (AMD EPYC).", "r²SCAN single point, 5 runs (9 atoms): from 9 s (225 k-points, light settings) to 17 s (637 k-points) on 4 vCPUs (AMD EPYC), summing to 67 s.", "r²SCAN relaxation (9 atoms, 250 k-points, 5 steps): 19 s on 4 vCPUs (AMD EPYC).", "r²SCAN single point with band energies (9 atoms, 250 k-points, bands at 128 k-points): 14 s on 16 vCPUs (Intel Xeon).", "Together these used 10 vCPU-minutes."]}}